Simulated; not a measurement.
{"material": "amorphous TiO₂", "defect": "Si in place of O", "method": "These results are calculated by density functional theory, in the hybrid HSE06 unless a key names another functional. The film is modelled by 6 periodic cells, with no surface, which were chosen from 8 for a low energy and a wide gap. First the learned potential PET-MAD-S 1.6 quenched them from the melt at about 50 K/ps, with springs to keep hot anions from pairing. r²SCAN then aged each by keeping whichever of over 100 local disturbances lowered it, and r²SCAN+rVV10 relaxed it to zero stress. Plain r²SCAN then relaxed its atoms once more. Each site is a random O atom of a cell. The film only relaxes about the defect, and isn't melted or annealed with it, so an impurity that was there during growth may be bonded otherwise. Our plane-wave PAW DFT code relaxed each charge at fixed volume and spin, first in r²SCAN (500 eV) from distorted starts and from the neighbouring charges' structures, and then in HSE06 (450 eV) from the best of those, at Γ. Spin–orbit coupling and zero-point motion are left out. Charged cells have Kumagai and Oba's correction, and vertical levels that of Gake et al., both in our own code, with the film's dielectric constants from perturbation theory in r²SCAN, at Γ in one to three of its cells. A carrier that is trapped away from the defect gets a point charge of its own, even in a neutral cell. Where such a neutral has one pair and no spin, the defect's point charge is shifted by the dipole of the ions' moves. With a distant carrier the correction is rough, and can be off by more than the error stated below.", "known_error": "In our tests, mostly on vacancies, H and main-group guests in oxides and nitrides, a site's thermodynamic level in HSE06 moved by 0.05 eV in VASP at the same structures (root mean square), by 0.2 in a cell four times as large, and by 0.2 with 60% more starts, which moved a mean of six sites by 0.1. Most hardly moved, and a few by 1 eV or more. Those starts moved HSE06's vertical levels by 0.4 eV, and formation energies in both HSE06 and r²SCAN by 0.2, apart from two sites in Si₃N₄. Where we compared them, HSE06's gaps of such cells lay from about 1.5 eV under measured ones (SiO₂ and AlN) to about 1 over (Nb₂O₅), so whether a level near an edge is in a real film's gap isn't settled.", "check_against_measurements": "In HSE06, eleven vertical levels in amorphous oxides were 0.9 eV from measured absorption, photoemission and detrapping energies (root mean square), which misses our bar of 0.6, though an absorption also has the attraction that these leave out. The error in a change was 1.2 eV, against 2.1 for predicting none. HSE06's thermodynamic levels in two silicate glasses failed against redox potentials in melts: under 80% of pairs were in order, and changes were worse than predicting none. A melt compensates each charge and these cells don't, and the errors follow the defect's charge, by about 1 eV for each unit.", "definitions": "A level is the Fermi level at which two relaxed charges are equal in energy, whatever barrier lies between them. A vertical level keeps the atoms of its first charge, and has no attraction between electron and hole. Each method's edges are its own highest filled and lowest empty levels of the same cell with nothing added. They can be tail states, and they and the film's own traps can lie on the miscoordinated atoms that a fast quench leaves. U is the level at which a charge gains an electron less that at which it loses one. It is given only at sites where every carrier is on or beside the defect, so its mean needn't be the difference of the mean levels. A carrier counts as spread if under about half of it lies in a sphere of 15 atoms' volume. So small a cell can't hold a shallow, hydrogen-like state. A state with no unpaired electron is spin-restricted. Each method has its own state of each charge, which is the lowest that it found before any correction, except that one with a spread carrier has to be 0.7 eV lower to count, and one with a carrier trapped elsewhere 0.5 eV. Charges that weren't tried can be lower, as the film itself can trap further carriers. A bond is any contact within 0.45 Å of the covalent radii's sum that no third atom bridges at over 80°. But two cations, or two anions, that have two N or O neighbours in common count as bonded only if they share a filled orbital near the gap. Formation energies have the Fermi level at the method's own valence edge, and exchange atoms with Si and O₂ molecules. They leave out what the glass itself gained, where undoing the defect shows a gain. An atom's spin or share is that in its Voronoi cell. Where a state lists contacts between the film's cations, two that have an N or O neighbour in common appear only if they share a filled orbital near the gap. A real bond can be missing from that list.", "charges_tried": ["+2", "+1", "0", "−1", "−2"], "site": "1 of 6", "place_angstrom": [8.8, 3.4, 10.56], "bonds_of_the_O_that_was_there_in_r2scan": "Ti at 1.92, Ti at 1.94, Ti at 1.96 Å", "the_host_cells_atoms_by_number_of_bonds_in_r2scan": {"O": {"2": 14, "3": 55, "4": 3}, "Ti": {"4": 1, "5": 11, "6": 22, "7": 2}}, "structure_before_relaxing_made_from_the_r2scan_host": {"lattice_angstrom": [[10.664, 0.099, 0.021], [0.099, 10.546, 0.112], [0.021, 0.118, 11.075]], "positions_angstrom": {"O1": [9.72, 7.33, 10.16], "O2": [4.75, 6.49, 8.78], "O3": [3.1, 1.81, 10.62], "O4": [5.94, 9.86, 2.09], "O5": [5.13, 2.06, 8.07], "O6": [6.82, 10.5, 8.27], "O7": [3.29, 4.92, 2.75], "O8": [7.16, 10.32, 5.16], "O9": [10.29, 5.09, 1.02], "O10": [1.79, 2.48, 8.04], "O11": [2.86, 7.14, 7.31], "O12": [4.77, 0.85, 5.67], "O13": [10.26, 10.37, 5.11], "O14": [7.7, 7.9, 4.35], "O15": [4.46, 7.49, 2.28], "O16": [3.17, 9.18, 0.49], "O17": [6.52, 1.99, 11.0], "O18": [8.03, 10.03, 11.21], "O19": [10.56, 7.24, 7.83], "O20": [1.97, 7.42, 9.89], "O21": [2.68, 9.36, 2.98], "O22": [3.44, 0.05, 8.22], "O23": [3.84, 6.53, 4.94], "O24": [1.55, 10.35, 9.68], "O25": [4.18, 1.03, 3.21], "O26": [5.15, 9.0, 4.48], "O27": [8.65, 10.0, 3.05], "O28": [1.54, 6.83, 1.8], "O29": [9.84, 3.79, 7.91], "O30": [1.67, 1.27, 3.7], "O31": [7.6, 3.96, 4.65], "O32": [9.68, 2.14, 3.57], "O33": [9.09, 7.87, 1.73], "O34": [2.23, 4.7, 11.14], "O35": [9.08, 6.11, 3.54], "O36": [8.79, 5.57, 6.03], "O37": [9.51, 9.46, 8.94], "O38": [1.17, 9.17, 7.6], "O39": [0.3, 9.16, 2.86], "O40": [4.83, 3.27, 4.34], "O41": [8.1, 3.45, 1.87], "O42": [4.47, 4.78, 6.66], "O43": [0.3, 9.07, 0.34], "O44": [8.47, 1.62, 6.17], "O45": [6.2, 7.94, 11.08], "O46": [2.41, 3.32, 5.16], "O47": [3.74, 4.14, 9.2], "O48": [6.92, 1.63, 3.42], "O49": [5.19, 10.28, 10.47], "O50": [0.47, 2.68, 10.43], "O51": [5.61, 3.86, 1.54], "O52": [7.49, 5.64, 0.33], "O53": [6.21, 4.44, 9.73], "O54": [10.56, 7.53, 4.98], "O55": [2.18, 8.62, 5.2], "O56": [6.32, 6.72, 5.97], "O57": [9.71, 1.13, 1.04], "O58": [5.24, 8.75, 7.02], "O59": [1.5, 4.92, 8.7], "O60": [6.12, 5.5, 3.34], "O61": [4.41, 6.05, 11.19], "O62": [0.78, 4.79, 3.56], "O63": [0.85, 3.05, 1.94], "O64": [8.29, 8.88, 6.92], "O65": [8.31, 1.38, 9.09], "O66": [10.45, 3.67, 5.52], "O67": [1.2, 5.61, 6.14], "O68": [10.38, 1.09, 7.86], "O69": [7.39, 6.85, 8.74], "O70": [2.15, 0.57, 5.9], "O71": [7.06, 3.81, 7.34], "Ti72": [9.82, 2.92, 1.1], "Ti73": [3.1, 5.91, 9.79], "Ti74": [6.64, 3.42, 3.13], "Ti75": [5.33, 3.8, 8.12], "Ti76": [3.32, 10.65, 10.24], "Ti77": [4.73, 5.55, 1.94], "Ti78": [8.93, 7.76, 8.34], "Ti79": [7.44, 5.97, 4.61], "Ti80": [0.98, 4.05, 7.27], "Ti81": [3.41, 1.68, 4.71], "Ti82": [3.72, 8.1, 3.95], "Ti83": [9.38, 8.11, 3.58], "Ti84": [5.81, 10.7, 3.7], "Ti85": [1.64, 8.59, 1.57], "Ti86": [0.62, 2.85, 3.87], "Ti87": [0.65, 8.61, 9.5], "Ti88": [4.6, 6.89, 6.95], "Ti89": [1.29, 10.05, 4.34], "Ti90": [9.83, 2.5, 9.2], "Ti91": [6.24, 6.41, 10.04], "Ti92": [1.54, 0.41, 7.6], "Ti93": [1.39, 4.95, 1.73], "Ti94": [1.28, 7.54, 6.52], "Ti95": [9.12, 6.42, 0.58], "Ti96": [3.77, 4.58, 4.9], "Ti97": [5.05, 0.29, 7.38], "Ti98": [10.35, 5.62, 4.93], "Ti99": [9.4, 9.91, 1.3], "Ti100": [5.06, 8.83, 0.93], "Ti101": [8.68, 0.77, 4.37], "Ti102": [2.23, 3.2, 9.84], "Ti103": [8.46, 3.6, 6.33], "Ti104": [6.75, 8.65, 5.86], "Ti105": [7.0, 3.58, 0.18], "Ti106": [6.84, 0.49, 10.09], "Ti107": [8.76, 10.77, 7.73], "Si108": [8.8, 3.4, 10.56]}}, "gap_in_hse06_ev": 4.27, "gap_in_r2scan_ev": 3.01, "levels": [{"charges": "+2/+1", "above_valence_edge_in_hse06_ev": 3.5, "below_conduction_edge_in_hse06_ev": 0.77, "notes_on_hse06": ["Here a carrier lies mainly on the film's atoms beyond the defect's first neighbours at charge +2 and +1, in a trap that the film has anyway or that the defect made."]}, {"charges": "+1/0", "above_valence_edge_in_hse06_ev": null, "below_conduction_edge_in_hse06_ev": null, "notes_on_hse06": ["Here there is no value, as our model of point charges can't reliably place the carriers of charge 0."]}, {"charges": "0/−1", "above_valence_edge_in_hse06_ev": null, "below_conduction_edge_in_hse06_ev": null, "notes_on_hse06": ["Here there is no value, as our model of point charges can't reliably place the carriers of charge 0 and −1."]}, {"charges": "−1/−2", "above_valence_edge_in_hse06_ev": null, "below_conduction_edge_in_hse06_ev": null, "notes_on_hse06": ["Here there is no value, as our model of point charges can't reliably place the carriers of charge −1 and −2."]}, {"charges": "+1/−1", "above_valence_edge_in_hse06_ev": null, "below_conduction_edge_in_hse06_ev": null, "notes_on_hse06": ["Here there is no value, as our model of point charges can't reliably place the carriers of charge −1."]}, {"charges": "0/−2", "above_valence_edge_in_hse06_ev": null, "below_conduction_edge_in_hse06_ev": null, "notes_on_hse06": ["Here there is no value, as our model of point charges can't reliably place the carriers of charge 0 and −2."]}, {"charges": "+1/−2", "above_valence_edge_in_hse06_ev": null, "below_conduction_edge_in_hse06_ev": null, "notes_on_hse06": ["Here there is no value, as our model of point charges can't reliably place the carriers of charge −2."]}], "states_in_hse06": [{"charge": "+2", "unpaired_electrons": 2, "carriers": "some trapped elsewhere in the film", "lowest_of_the_charges_tried_at_fermi_levels": "unknown, as one charge has no reliable energy", "formation_energy_in_r2scan_ev": -1.88, "correction_included_in_hse06_ev": 0.3, "bonds_of_the_added_Si": "O at 1.68, O at 1.69, O at 1.71, Ti at 2.83 Å", "new_bonds_between_anions": ["O29–Si108 at 1.68 Å", "O50–Si108 at 1.71 Å", "O65–Si108 at 1.69 Å"], "atoms_with_most_spin": [{"atom": "Ti107", "spin": 0.86, "from_the_added_atom_angstrom": 3.5, "bonds": "O at 1.92, O at 2.01, O at 2.10, O at 2.10, O at 2.11, O at 2.21 Å"}, {"atom": "Ti90", "spin": 0.84, "from_the_added_atom_angstrom": 2.8, "bonds": "O at 1.97, O at 2.05, O at 2.06, O at 2.13, O at 2.16, O at 2.21, O at 2.31 Å"}], "other_minima": [{"uncorrected_energy_over_this_in_hse06_ev": 0.62, "unpaired_electrons": 0}, {"uncorrected_energy_over_this_in_hse06_ev": 0.73, "unpaired_electrons": 0}, {"uncorrected_energy_over_this_in_hse06_ev": 0.77, "unpaired_electrons": 0}], "unpaired_electrons_tried_in_either_method": [0, 2], "starts": {"HSE06": 9, "r²SCAN": 25}, "largest_force_ev_per_angstrom": 0.016, "relaxed_positions_of_atoms_that_moved_over_0.15_angstrom": {"O2": [4.8, 6.37, 8.69], "O3": [2.72, 1.85, 10.64], "O5": [5.2, 2.08, 8.58], "O6": [6.98, 10.77, 8.4], "O11": [2.9, 7.03, 7.2], "O12": [4.73, 1.25, 6.01], "O17": [6.7, 2.13, 11.05], "O22": [3.46, 0.18, 8.3], "O25": [4.24, 0.88, 3.4], "O29": [9.53, 3.67, 8.02], "O32": [9.72, 2.18, 3.34], "O37": [9.61, 9.54, 9.11], "O38": [1.35, 9.06, 7.62], "O40": [4.91, 3.33, 4.2], "O42": [4.38, 4.66, 6.58], "O43": [0.27, 9.21, 0.28], "O44": [8.47, 1.73, 6.01], "O45": [6.05, 8.02, 10.89], "O46": [2.44, 3.22, 4.97], "O47": [3.56, 4.18, 9.16], "O49": [5.18, 10.49, 10.6], "O50": [0.04, 2.67, 10.25], "O57": [9.78, 1.03, 0.9], "O58": [5.4, 9.13, 7.11], "O59": [1.07, 4.77, 8.83], "O65": [8.67, 1.55, 9.36], "O67": [1.04, 5.53, 6.27], "O68": [10.54, 0.94, 7.77], "O70": [2.22, 0.41, 5.83], "O71": [6.87, 3.75, 7.24], "Ti72": [9.83, 2.81, 1.43], "Ti73": [3.23, 5.87, 9.95], "Ti75": [5.27, 3.75, 8.25], "Ti78": [8.95, 7.94, 8.4], "Ti80": [0.69, 3.94, 7.35], "Ti81": [3.39, 1.56, 4.81], "Ti84": [5.93, 10.61, 3.61], "Ti87": [0.75, 8.42, 9.42], "Ti88": [4.54, 6.46, 6.81], "Ti90": [10.37, 0.67, 10.06], "Ti96": [3.73, 4.51, 4.69], "Ti97": [5.12, 0.38, 7.51], "Ti99": [9.25, 9.78, 1.37], "Ti102": [1.98, 3.29, 9.74], "Ti105": [7.01, 3.74, 0.21], "Si108": [9.18, 3.15, 9.58]}}, {"charge": "+1", "unpaired_electrons": 3, "carriers": "some trapped elsewhere in the film", "lowest_of_the_charges_tried_at_fermi_levels": "unknown, as one charge has no reliable energy", "correction_included_in_hse06_ev": 0.15, "bonds_of_the_added_Si": "O at 1.69, O at 1.70, O at 1.71, Ti at 2.84 Å", "new_bonds_between_anions": ["O29–Si108 at 1.69 Å", "O50–Si108 at 1.71 Å", "O65–Si108 at 1.70 Å"], "atoms_with_most_spin": [{"atom": "Ti107", "spin": 0.86, "from_the_added_atom_angstrom": 3.5, "bonds": "O at 1.91, O at 2.02, O at 2.09, O at 2.10, O at 2.10, O at 2.20 Å"}, {"atom": "Ti90", "spin": 0.83, "from_the_added_atom_angstrom": 2.8, "bonds": "O at 1.97, O at 2.00, O at 2.04, O at 2.13, O at 2.16, O at 2.22, O at 2.41 Å"}, {"atom": "Ti72", "spin": 0.82, "from_the_added_atom_angstrom": 3.0, "bonds": "O at 1.93, O at 1.96, O at 1.99, O at 2.11, O at 2.28, O at 2.39 Å"}], "other_minima": [{"uncorrected_energy_over_this_in_hse06_ev": 0.0, "unpaired_electrons": 1}, {"uncorrected_energy_over_this_in_hse06_ev": 0.13, "unpaired_electrons": 1}, {"uncorrected_energy_over_this_in_hse06_ev": 0.12, "unpaired_electrons": 3}, {"uncorrected_energy_over_this_in_hse06_ev": 0.35, "unpaired_electrons": 3}, {"uncorrected_energy_over_this_in_hse06_ev": 0.35, "unpaired_electrons": 3}, {"uncorrected_energy_over_this_in_hse06_ev": 0.4, "unpaired_electrons": 1}, {"uncorrected_energy_over_this_in_hse06_ev": 0.61, "unpaired_electrons": 1}], "unpaired_electrons_tried_in_either_method": [1, 3], "starts": {"HSE06": 15, "r²SCAN": 26}, "largest_force_ev_per_angstrom": 0.019, "relaxed_positions_of_atoms_that_moved_over_0.15_angstrom": {"O2": [4.81, 6.38, 8.68], "O3": [2.73, 1.87, 10.63], "O5": [5.18, 2.09, 8.58], "O6": [6.98, 10.78, 8.41], "O11": [2.89, 7.03, 7.2], "O12": [4.72, 1.27, 6.02], "O17": [6.74, 2.13, 11.06], "O22": [3.47, 0.17, 8.31], "O25": [4.25, 0.88, 3.41], "O29": [9.53, 3.64, 8.01], "O32": [9.73, 2.12, 3.4], "O37": [9.61, 9.55, 9.1], "O38": [1.36, 9.05, 7.63], "O40": [4.9, 3.34, 4.19], "O42": [4.38, 4.65, 6.58], "O44": [8.47, 1.72, 6.02], "O45": [6.04, 8.04, 10.86], "O46": [2.42, 3.21, 4.96], "O47": [3.54, 4.2, 9.14], "O49": [5.19, 10.51, 10.61], "O50": [0.04, 2.66, 10.24], "O57": [9.89, 0.94, 0.93], "O58": [5.4, 9.15, 7.12], "O59": [1.02, 4.74, 8.82], "O63": [1.05, 3.04, 1.97], "O65": [8.68, 1.54, 9.37], "O67": [1.04, 5.52, 6.28], "O68": [10.55, 0.93, 7.71], "O70": [2.23, 0.4, 5.83], "O71": [6.86, 3.74, 7.25], "Ti72": [9.83, 2.83, 1.41], "Ti73": [3.23, 5.87, 9.95], "Ti75": [5.26, 3.76, 8.25], "Ti76": [3.35, 10.81, 10.29], "Ti78": [8.95, 7.94, 8.4], "Ti80": [0.69, 3.91, 7.33], "Ti81": [3.38, 1.55, 4.81], "Ti84": [5.94, 10.63, 3.62], "Ti87": [0.75, 8.42, 9.43], "Ti88": [4.54, 6.46, 6.8], "Ti90": [10.37, 0.65, 10.1], "Ti96": [3.72, 4.5, 4.68], "Ti97": [5.12, 0.39, 7.52], "Ti99": [9.28, 9.79, 1.38], "Ti102": [1.96, 3.31, 9.74], "Ti105": [7.01, 3.75, 0.22], "Ti106": [6.87, 0.63, 10.14], "Si108": [9.18, 3.15, 9.58]}}, {"charge": "0", "unpaired_electrons": 2, "carriers": "some trapped elsewhere in the film", "lowest_of_the_charges_tried_at_fermi_levels": "unknown, as one charge has no reliable energy", "bonds_of_the_added_Si": "O at 1.69, O at 1.70, O at 1.71, Ti at 2.85 Å", "new_bonds_between_anions": ["O29–Si108 at 1.69 Å", "O50–Si108 at 1.71 Å", "O65–Si108 at 1.70 Å"], "atoms_with_most_spin": [{"atom": "Ti107", "spin": 0.86, "from_the_added_atom_angstrom": 3.5, "bonds": "O at 1.91, O at 2.01, O at 2.08, O at 2.10, O at 2.11, O at 2.21 Å"}, {"atom": "Ti72", "spin": 0.82, "from_the_added_atom_angstrom": 3.0, "bonds": "O at 1.94, O at 1.95, O at 1.99, O at 2.12, O at 2.25, O at 2.38 Å"}, {"atom": "Ti90", "spin": 0.81, "from_the_added_atom_angstrom": 2.8, "bonds": "O at 1.95, O at 2.01, O at 2.05, O at 2.13, O at 2.15, O at 2.22, O at 2.41 Å"}, {"atom": "Ti87", "spin": -0.73, "from_the_added_atom_angstrom": 5.6, "bonds": "O at 1.95, O at 2.00, O at 2.09, O at 2.14, O at 2.16, O at 2.19, O at 2.19 Å"}], "other_minima": [{"uncorrected_energy_over_this_in_hse06_ev": 0.15, "unpaired_electrons": 2}, {"uncorrected_energy_over_this_in_hse06_ev": 0.34, "unpaired_electrons": 2}, {"uncorrected_energy_over_this_in_hse06_ev": 1.37, "unpaired_electrons": 0}], "unpaired_electrons_tried_in_either_method": [0, 2], "starts": {"HSE06": 8, "r²SCAN": 37}, "largest_force_ev_per_angstrom": 0.023, "relaxed_positions_of_atoms_that_moved_over_0.15_angstrom": {"O2": [4.82, 6.38, 8.67], "O3": [2.78, 1.91, 10.64], "O5": [5.19, 2.08, 8.58], "O6": [6.97, 10.77, 8.4], "O12": [4.71, 1.27, 6.02], "O17": [6.72, 2.13, 11.07], "O20": [2.2, 7.32, 9.96], "O25": [4.24, 0.89, 3.42], "O29": [9.52, 3.64, 8.01], "O32": [9.72, 2.12, 3.39], "O37": [9.57, 9.57, 9.12], "O38": [1.32, 9.06, 7.62], "O40": [4.92, 3.39, 4.18], "O42": [4.37, 4.65, 6.57], "O44": [8.45, 1.72, 6.01], "O45": [6.04, 8.05, 10.86], "O46": [2.42, 3.2, 4.95], "O47": [3.53, 4.18, 9.11], "O49": [5.19, 10.51, 10.6], "O50": [0.04, 2.64, 10.23], "O57": [9.87, 0.94, 0.93], "O58": [5.4, 9.14, 7.11], "O59": [1.02, 4.75, 8.82], "O60": [6.19, 5.64, 3.28], "O63": [1.05, 3.03, 1.97], "O65": [8.66, 1.55, 9.36], "O67": [1.08, 5.5, 6.25], "O68": [10.52, 0.92, 7.7], "O70": [2.22, 0.38, 5.84], "O71": [6.85, 3.75, 7.23], "Ti72": [9.84, 2.84, 1.4], "Ti73": [3.23, 5.92, 9.94], "Ti75": [5.25, 3.75, 8.26], "Ti76": [3.34, 10.83, 10.29], "Ti78": [8.97, 7.93, 8.41], "Ti80": [0.68, 3.9, 7.33], "Ti81": [3.35, 1.53, 4.83], "Ti84": [5.93, 10.63, 3.62], "Ti87": [0.69, 8.43, 9.41], "Ti88": [4.53, 6.46, 6.8], "Ti90": [10.35, 0.63, 10.09], "Ti96": [3.71, 4.5, 4.67], "Ti97": [5.11, 0.38, 7.52], "Ti99": [9.28, 9.79, 1.38], "Ti102": [1.99, 3.33, 9.73], "Ti105": [7.0, 3.75, 0.22], "Si108": [9.19, 3.15, 9.59]}}, {"charge": "−1", "unpaired_electrons": 1, "carriers": "some trapped elsewhere in the film", "lowest_of_the_charges_tried_at_fermi_levels": "unknown, as one charge has no reliable energy", "bonds_of_the_added_Si": "O at 1.69, O at 1.70, O at 1.71, Ti at 2.87 Å", "new_bonds_between_anions": ["O29–Si108 at 1.69 Å", "O50–Si108 at 1.71 Å", "O65–Si108 at 1.70 Å"], "atoms_with_most_spin": [{"atom": "Ti107", "spin": 0.87, "from_the_added_atom_angstrom": 3.5, "bonds": "O at 1.90, O at 2.04, O at 2.09, O at 2.09, O at 2.10, O at 2.20 Å"}, {"atom": "Ti88", "spin": -0.84, "from_the_added_atom_angstrom": 6.4, "bonds": "O at 1.88, O at 1.96, O at 2.01, O at 2.05, O at 2.15, O at 2.48 Å"}, {"atom": "Ti72", "spin": 0.82, "from_the_added_atom_angstrom": 3.0, "bonds": "O at 1.93, O at 1.96, O at 2.00, O at 2.13, O at 2.21, O at 2.38 Å"}, {"atom": "Ti90", "spin": 0.81, "from_the_added_atom_angstrom": 2.8, "bonds": "O at 1.95, O at 2.00, O at 2.05, O at 2.14, O at 2.14, O at 2.22, O at 2.41 Å"}], "other_minima": [{"uncorrected_energy_over_this_in_hse06_ev": 0.11, "unpaired_electrons": 1}, {"uncorrected_energy_over_this_in_hse06_ev": 0.57, "unpaired_electrons": 1}], "unpaired_electrons_tried_in_either_method": [1], "starts": {"HSE06": 7, "r²SCAN": 25}, "largest_force_ev_per_angstrom": 0.023, "relaxed_positions_of_atoms_that_moved_over_0.15_angstrom": {"O3": [2.84, 1.92, 10.6], "O5": [5.1, 2.09, 8.36], "O6": [6.93, 10.75, 8.38], "O11": [2.79, 6.91, 7.38], "O12": [4.75, 1.08, 5.88], "O16": [3.15, 9.33, 0.51], "O17": [6.66, 2.14, 10.96], "O20": [2.16, 7.37, 10.07], "O25": [4.19, 0.93, 3.33], "O29": [9.54, 3.62, 7.99], "O32": [9.72, 2.12, 3.38], "O37": [9.55, 9.57, 9.13], "O38": [1.32, 9.07, 7.65], "O40": [4.92, 3.36, 4.2], "O42": [4.41, 4.65, 6.59], "O44": [8.46, 1.71, 6.0], "O45": [6.09, 8.04, 11.01], "O46": [2.43, 3.2, 4.96], "O47": [3.55, 4.24, 9.1], "O49": [5.21, 10.49, 10.59], "O50": [0.04, 2.64, 10.22], "O57": [9.88, 0.95, 0.92], "O58": [5.38, 9.01, 7.09], "O59": [1.02, 4.73, 8.79], "O63": [1.06, 3.01, 1.96], "O65": [8.66, 1.54, 9.34], "O67": [1.07, 5.47, 6.23], "O68": [10.52, 0.92, 7.7], "O70": [2.21, 0.4, 5.84], "O71": [6.9, 3.75, 7.25], "Ti72": [9.84, 2.85, 1.38], "Ti73": [3.24, 6.02, 9.89], "Ti76": [3.35, 10.82, 10.28], "Ti78": [8.97, 7.92, 8.44], "Ti80": [0.7, 3.88, 7.31], "Ti81": [3.34, 1.54, 4.78], "Ti87": [0.68, 8.45, 9.43], "Ti88": [4.57, 6.68, 6.83], "Ti90": [10.35, 0.64, 10.09], "Ti99": [9.3, 9.8, 1.39], "Ti102": [2.03, 3.37, 9.72], "Ti105": [6.97, 3.76, 0.18], "Si108": [9.19, 3.14, 9.57]}}, {"charge": "−2", "unpaired_electrons": 2, "carriers": "some trapped elsewhere in the film", "lowest_of_the_charges_tried_at_fermi_levels": "unknown, as one charge has no reliable energy", "bonds_of_the_added_Si": "O at 1.69, O at 1.70, O at 1.71, Ti at 2.87 Å", "new_bonds_between_anions": ["O29–Si108 at 1.69 Å", "O50–Si108 at 1.70 Å", "O65–Si108 at 1.70 Å"], "atoms_with_most_spin": [{"atom": "Ti107", "spin": 0.88, "from_the_added_atom_angstrom": 3.6, "bonds": "O at 1.91, O at 2.06, O at 2.08, O at 2.10, O at 2.11, O at 2.23 Å"}, {"atom": "Ti88", "spin": -0.85, "from_the_added_atom_angstrom": 6.4, "bonds": "O at 1.92, O at 1.95, O at 2.00, O at 2.05, O at 2.15, O at 2.45 Å"}, {"atom": "Ti72", "spin": 0.82, "from_the_added_atom_angstrom": 3.0, "bonds": "O at 1.92, O at 1.96, O at 1.99, O at 2.14, O at 2.20, O at 2.39 Å"}, {"atom": "Ti90", "spin": 0.81, "from_the_added_atom_angstrom": 2.8, "bonds": "O at 1.96, O at 2.00, O at 2.05, O at 2.14, O at 2.15, O at 2.22, O at 2.36 Å"}], "other_minima": [{"uncorrected_energy_over_this_in_hse06_ev": 0.1, "unpaired_electrons": 2}, {"uncorrected_energy_over_this_in_hse06_ev": 0.1, "unpaired_electrons": 2, "carriers": "some away from the defect"}, {"uncorrected_energy_over_this_in_hse06_ev": 0.69, "unpaired_electrons": 2}, {"uncorrected_energy_over_this_in_hse06_ev": 2.07, "unpaired_electrons": 0}], "unpaired_electrons_tried_in_either_method": [0, 2], "starts": {"HSE06": 7, "r²SCAN": 26}, "largest_force_ev_per_angstrom": 0.017, "relaxed_positions_of_atoms_that_moved_over_0.15_angstrom": {"O3": [2.86, 1.93, 10.6], "O5": [5.13, 2.08, 8.32], "O6": [6.93, 10.71, 8.35], "O11": [2.8, 6.79, 7.53], "O12": [4.72, 1.04, 5.85], "O13": [10.08, 10.37, 5.17], "O16": [3.14, 9.34, 0.55], "O17": [6.65, 2.12, 10.94], "O20": [2.15, 7.39, 10.1], "O21": [2.6, 9.18, 3.03], "O23": [3.85, 6.39, 4.84], "O25": [4.12, 0.93, 3.33], "O29": [9.55, 3.63, 7.99], "O30": [1.54, 1.17, 3.77], "O32": [9.7, 2.11, 3.38], "O37": [9.53, 9.55, 9.1], "O38": [1.36, 9.03, 7.7], "O40": [4.96, 3.42, 4.18], "O42": [4.43, 4.63, 6.6], "O44": [8.41, 1.75, 6.04], "O46": [2.44, 3.19, 4.98], "O47": [3.57, 4.22, 9.09], "O49": [5.21, 10.47, 10.59], "O50": [0.05, 2.63, 10.2], "O55": [2.26, 8.37, 5.29], "O57": [9.87, 0.94, 0.9], "O58": [5.36, 8.97, 7.07], "O59": [1.05, 4.74, 8.77], "O60": [6.22, 5.62, 3.23], "O63": [1.05, 3.0, 1.94], "O65": [8.65, 1.53, 9.31], "O67": [1.11, 5.46, 6.21], "O68": [10.52, 0.9, 7.73], "O70": [2.19, 0.35, 5.89], "O71": [6.92, 3.81, 7.26], "Ti72": [9.83, 2.85, 1.37], "Ti73": [3.22, 6.04, 9.79], "Ti76": [3.36, 10.82, 10.3], "Ti78": [8.96, 7.91, 8.41], "Ti80": [0.72, 3.86, 7.29], "Ti81": [3.23, 1.48, 4.79], "Ti87": [0.66, 8.44, 9.46], "Ti88": [4.59, 6.66, 6.83], "Ti89": [1.24, 9.86, 4.41], "Ti90": [10.33, 0.62, 10.07], "Ti94": [1.38, 7.36, 6.64], "Ti99": [9.29, 9.8, 1.4], "Ti102": [2.04, 3.38, 9.72], "Ti105": [6.97, 3.73, 0.17], "Ti107": [8.83, 10.83, 7.58], "Si108": [9.19, 3.12, 9.55]}}]}